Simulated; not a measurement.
{"formula": "LaNi2Sn2", "space_group": "I4/mmm", "property": "optical response and colour of a metal", "method": {"name": "r²SCAN", "program": "dft", "known_error": "In our tests on 21 metals, its reflectance near 633 nm missed the measured one by 4 percentage points in the median, but by 19 to 28 in copper, TiN and AuAl₂, and in an earlier test by 38 in VN."}, "notes": ["The spectrum is that of independent particles, without local fields or spin–orbit coupling. The free electrons' damping isn't calculated, but taken as 0.1 eV. The transitions between bands are smeared by 0.1 eV, and their lifetimes, which would smooth peaks and dips, are left out.", "A reflectance is a flat surface's at normal incidence, and the colour is that of its mirror reflection in daylight. They and ε are means over polarisations. The film is free-standing and has that mean ε, and the sunlight is AM1.5G. The sphere is far smaller than the wavelength, and a value for a range is a mean over photon energy. The dip is the lowest clear local minimum from 390 to 750 nm, and its place is only rough.", "r²SCAN misplaces the f levels of La, so the transitions from or to them are unreliable.", "The lowest plasmon is taken as the first energy at which ε₁ rises through zero with an ε₂ under 2, or under 5 if that zero is sharp. The strongest peak of energy loss can lie far higher. Over 8 eV ε₁ often grazes zero, so the plasmon can be many eV wide, and another zero could have counted. Its energy hasn't been tested against measurement.", "The remaining notes are on the crystal's structure and ground state.", "A real form can lie above another if it is made at high pressure or temperature. DFT can also misrank two forms, as r²SCAN puts rutile above anatase, and hcp Co above bcc."], "caution": "The crystal's structure or ground state is in some doubt; see the notes after the results.", "structure": {"cell": {"a": 4.467, "c": 10.431}, "sites": [["La", "2a", 0, 0, 0], ["Ni", "4d", 0, 0.5, 0.25], ["Sn", "4e", 0, 0, 0.3603]], "relaxed_in": "r²SCAN", "starting_structure": "a calculated one from the Materials Project"}, "values": {"unscreened_plasma_energy_of_free_electrons_eV": 4.61, "least_unscreened_plasma_energy_over_polarisations_eV": 4.3, "polarisation_of_plasmon_and_onset": "along c", "lowest_plasmon_eV": 12.96, "interband_onset_eV": null, "reflectance_percent": {"450 nm": 35, "550 nm": 42, "633 nm": 41, "650 nm": 41}, "permittivity_at_633_nm": {"ε1": 2.9, "ε2": 12}, "dip_in_reflectance": {"wavelength_nm": 430, "reflectance_percent": 34}, "interband_ε2": {"0.5 eV": 38, "0.75 eV": 20, "1 eV": 12, "1.25 eV": 11, "1.5 eV": 10, "2 eV": 11, "3 eV": 9.2, "5 eV": 11}, "colour_CIELAB": {"L*": 70, "a*": -3, "b*": 6, "C*": 7}, "sunlight_absorbed_by_an_opaque_piece_percent": 49, "daylight_through_a_10_nm_film_percent": 36, "width_of_hyperbolic_range_eV": 0.0, "absorption_of_a_small_sphere_in_water_um2_per_um3": {"400 to 700 nm": 18, "700 to 1350 nm": 11}, "mean_interband_ε2_from_800_to_2500_nm": 16}, "ground_state": {"method": "r²SCAN", "program": "dft", "energy_above_hull_meV_per_atom": 49, "magnetic_order": "none"}, "notes_on_the_results": {"notes": ["The free electrons' plasma energy is 4.61 eV (4.3 across c and 5.2 along c). The plasmon is given for light polarised along c, where the crystal conducts best. That polarisation's ε₁ first rises through zero at 1.62 eV, but with an ε₂ of 6.4 that is too damped to count as a plasmon. The lowest zero that is sharp, or has little loss, is the plasmon at 12.96 eV.", "Up to 8 eV, the mean ε₂ of the transitions between bands has a local peak of 13 at 3.7 eV. For light polarised along c, the ε₂ of the transitions between bands is already over 1 at 0.3 eV, the lowest energy that is looked at, so no onset is given. A clear window, in which it stays under 1 just above the plasmon, is looked for only where the plasmon lies under 5 eV.", "At 633 nm, depending on the polarisation, it reflects 43% across c and 36% along c, a contrast of 7 points.", "Between 0.5 and 5 eV, a small sphere of it in water absorbs with its most prominent peak at 2.68 eV, where its cross-section for each volume is 22 μm² per μm³ and ε is 1.8 + 9.1i for the polarisation that absorbs most. By 5 eV that cross-section has risen further, to 47. The sphere's plasmon needs ε₁ near −3.5 and a small ε₂.", "From 4.40 eV to 4.63 eV, ε₁ is negative for one polarisation and positive for another, and that is the widest of several such stretches. But to count as hyperbolic it has to be larger in size than ε₂ in both, and no such range is 0.05 eV wide. Within that stretch it comes nearest at 4.52 eV, where ε is 1.1 + 12i across c and −0.58 + 10i along c.", "The remaining notes are on the crystal's structure and ground state.", "The crystal lies 49 meV per atom above another structure of this formula, one from OQMD in space group P2_1/m."]}, "run_times": {"this_property": ["r²SCAN single point with independent-particle optics (5 atoms, 600 k-points, 53 empty bands): 6.0 min on 4 vCPUs (AMD EPYC)."]}}